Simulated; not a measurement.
{"subject": "Diffusion of one Re adatom on θ-TaN(0001), with a full layer of NH in the places of the next N", "series": ["Adatoms on θ-TaN(0001), with a full layer of NH in the places of the next N, in which the adatom changes"], "substrate": "The cell has Ta₄₈H₁₂N₄₈ and one adatom, in 10.15 × 10.15 Å at 120°, and is 26.4 Å high. The slab was cut from the bulk crystal, with 7 atomic layers, and Ta outermost on both sides before its top was covered. The lowest 3 are held at the bulk's places. Its lattice constants are r²SCAN+rVV10's. θ-TaN has the structure of WC, and isn't the usual hexagonal phase, ε. Barrier films are mostly cubic or amorphous. The full, ordered layer is an idealised ending. The clean slab was relaxed in each semilocal method, also from one random shake, which found nothing lower by over 0.02 eV.", "method": {"rev-vdW-DF2": "Plane-wave PAW in the DFT code, with a cutoff of 510 eV (the middle of a smooth one), 3 × 3 k-points centred on Γ, Gaussian smearing of 0.15 eV extrapolated to zero, and a dipole correction. Spin is collinear, with a free moment. Each site and saddle is converged to 0.03 eV/Å on DFT's own forces, and each saddle's DFT curvature along its path is negative or nearly zero, unless a doubt says otherwise. Forces had an SCF tolerance of 1e-6 eV an atom, which is looser than the default. Each energy had the default, and the program's search for lower electronic states. In a magnetic slab that search keeps the order of the slab's moments.", "r²SCAN+rVV10": "Converged in the same way in the same cell, with a cutoff of 510 eV. rev-vdW-DF2's points didn't give its barriers, so it had a search of its own, from those paths.", "RPBE": "Converged in the same way in the same cell, with a cutoff of 510 eV. Its points began at rev-vdW-DF2's, and it had no search of its own for other sites or paths.", "search": "The learned potential PET-MAD-S v1.6.0 and then PET-OMat-S v1.0.0, corrected to this case's 244 rev-vdW-DF2 points, proposed the structures. From 6 unlike places it found 7 sites and traced 40 paths between sites. Exchange with the surface's atoms isn't covered. Every energy here is DFT's, but which sites a saddle joins, and the stability of each point in other directions, rest on that corrected potential. Two uncorrected potentials also relaxed starts on and between the surface's caps, and gave no new low site.", "left_out": "The energies have no zero-point or thermal part, and no spin–orbit coupling. The cell is neutral, and the surface has no defects but those named."}, "known_errors": ["Against 87 measured barriers on flat faces, mostly of metals, r²SCAN+rVV10's median error is 26% (0.08 eV), more often too high than too low, which misses our mark of 20%. Between cases that share an adatom or a substrate and differ by over 0.1 eV, it has the right order in 169 of 186 pairs, with a mean error of 47% of the mean difference. The measurements have errors too, and those of different laboratories sometimes differ severalfold. Only 9 of them aren't on metals (Ge(001), Si(001), TiO2(110), graphene), and there the median error is 31% (0.09 eV), or 26% in PBEsol.", "Against 26 measured adsorption energies of metal atoms, nearly all on metals, r²SCAN+rVV10's median error is 26% (0.53 eV; always guessing the measured median gives 15%), and it binds too strongly in 21. That misses our mark of 10%.", "A harder search from other starts, begun on another potential, was made for 19 random cases of this sort (4 slower ones, on the less symmetric faces above all, had not ended, and may do worse). It changed 1 of 18 barriers by over 0.03 eV (+0.12 eV), and 3 more had a value in only one of the searches. Rearranged structures are only met by chance, and it met one over 0.1 eV below the usual search's lowest in 4 of those cases. In one its lowest site was 0.1 eV (3%) lower.", "Thicker or wider slabs of this sort weren't tried with an adatom."], "meanings": "An adsorption energy is from the clean slab and the free atom, and is negative where the atom binds. A barrier for hopping is the highest saddle on the lowest route that was found from the adatom's lowest site to a copy of it, less that site's energy. A structure counts as rearranged, and not as a site, if an atom of the slab has left its place, or if the adatom lies over 2 Å below where it would touch the slab from above (by covalent radii). Hydrogen isn't counted in that height, and at a site the hydrogens may have turned, and one may have left its atom, by up to 4.2 Å.", "doubts": ["Some of these results are doubtful; see the notes after them."], "energies_eV": {"barrier for hopping, in the easiest direction": {"rev-vdW-DF2": 1.958, "r²SCAN+rVV10": 1.906, "RPBE": 1.817}, "adsorption energy": {"rev-vdW-DF2": -5.057, "r²SCAN+rVV10": -4.876, "RPBE": -4.02}, "adsorption energy in the rearranged structure": {"rev-vdW-DF2": -6.353}}, "agreement_between_methods": ["The barrier for hopping spans 0.141 eV among these 3 methods, or 7% of their mean size.", "The adsorption energy spans 1.037 eV among these 3 methods, or 22% of their mean size.", "They agree on the sign of each energy that more than one of them gives."], "routes_in_rev-vdW-DF2": {"barrier for hopping, in the easiest direction": "Routes of this height span the whole plane. On the corrected potential one of them has 9 moves, of 0.6, 1.1, 0.4, 0.1, 0.4, 0.1, 0.4, 1.1 and 0.6 Å, and advances by (2.5, 1.5) Å. A move of under 0.3 Å is the surface's own rearrangement, such as a dimer's flip. At its highest saddle it is mostly the surface's atoms that move."}, "sites_and_saddles_in_rev-vdW-DF2": {"lowest site": {"nearest_neighbours_A": "1 H at 1.73, 1 N at 1.83, 1 N at 1.95, 1 N at 2.01, 1 H at 2.53, 1 H at 2.58, 1 Ta at 2.58, 2 Ta at 2.82", "height_over_the_clean_slab's_outermost_atom_A": -0.14, "most_displaced_atom_of_the_slab": "H, by 2.11 Å, with its neighbours 1 Re at 1.73 Å", "adatom's_Bader_charge_e": 1.17, "adatom's_Hirshfeld_moment_muB": 0.0, "change_in_the_work_function_eV": 0.35, "atoms_around_the_adatom_A": "Re 0.00 0.00 0.00; H -0.90 -0.17 1.46; N -0.58 1.59 -0.72; N -0.46 -1.83 -0.49; N 1.89 -0.01 -0.69; H -0.27 -2.50 0.27; H 2.58 0.03 0.07; Ta -1.45 0.01 -2.14; Ta 1.14 -1.53 -2.07; Ta 1.15 1.47 -2.11; H -3.09 0.00 0.14; N -3.13 -0.02 -0.88; H 1.96 2.92 0.15; H 2.05 -3.00 0.16; N 1.99 2.93 -0.88; N 2.01 -2.98 -0.86; Ta -1.42 2.89 -2.12; Ta -1.42 -2.95 -2.09; N -0.57 -1.48 -3.58; N -0.57 1.43 -3.60; N 1.96 -0.03 -3.59"}, "saddle of the hop": {"energy_over_the_lowest_site_eV": 1.958, "nearest_neighbours_A": "1 H at 1.71, 1 N at 1.77, 1 N at 2.07, 1 N at 2.08, 1 Ta at 2.57", "height_over_the_clean_slab's_outermost_atom_A": 0.18, "most_displaced_atom_of_the_slab": "H, by 2.31 Å, with its neighbours 1 Re at 1.71 Å", "adatom's_Bader_charge_e": 1.3, "adatom's_Hirshfeld_moment_muB": 0.65, "cell's_moment_muB": 0.7, "change_in_the_work_function_eV": 0.53, "adatom's_rough_share_of_the_motion_along_the_path": 0.13, "atoms_around_the_adatom_A": "Re 0.00 0.00 0.00; H 0.94 -0.62 1.28; N 0.77 1.33 -0.87; N -1.80 -0.27 -0.97; N 0.66 -1.70 -0.98; Ta -0.21 -0.39 -2.53; H 1.02 -2.40 -0.33; H -2.57 -0.50 -0.32; H 3.20 -0.32 -0.17; H -1.90 2.63 -0.16; N -1.88 2.63 -1.19; N 3.23 -0.31 -1.19; Ta -0.17 2.61 -2.41; Ta 2.36 1.15 -2.41; H -1.88 -3.28 -0.18; Ta -2.69 1.15 -2.43; Ta 2.36 -1.76 -2.44; N -1.87 -3.25 -1.20; Ta -2.71 -1.80 -2.45; Ta -0.19 -3.25 -2.44; N 0.66 1.12 -3.91; H 3.20 2.61 -0.18; H 0.68 4.07 -0.18"}, "rearranged structure": {"energy_over_the_lowest_site_eV": -1.296, "nearest_neighbours_A": "1 H at 1.71, 1 H at 1.73, 2 N at 1.87, 1 N at 2.05, 1 H at 2.62, 1 Ta at 2.75, 2 Ta at 2.85", "height_over_the_clean_slab's_outermost_atom_A": -0.04, "most_displaced_atom_of_the_slab": "H, by 2.56 Å, with its neighbours 1 Re at 1.73 Å", "adatom's_Bader_charge_e": 1.59, "adatom's_Hirshfeld_moment_muB": 0.0, "change_in_the_work_function_eV": 0.67, "atoms_around_the_adatom_A": "Re 0.00 0.00 0.00; H 0.61 -1.05 1.20; H -0.44 0.72 1.52; N -0.92 -1.36 -0.89; N 1.64 0.11 -0.89; N -0.93 1.61 -0.85; H -1.31 2.26 -0.14; Ta 0.78 -1.35 -2.27; Ta -1.78 0.17 -2.21; Ta 0.75 1.63 -2.21; H 1.58 -2.73 0.01; N 1.63 -2.82 -1.00; H -3.47 0.14 0.06; H 1.61 3.07 0.06; N -3.47 0.15 -0.96; N 1.61 3.08 -0.96; Ta -1.76 -2.77 -2.19; Ta 3.29 0.14 -2.19; N -0.92 -1.30 -3.71; N 1.59 0.14 -3.72; N -0.93 1.61 -3.70"}}, "in_the_other_searches": {"r²SCAN+rVV10": {"lowest site": {"nearest_neighbours_A": "1 H at 1.72, 1 N at 1.82, 1 N at 1.94, 1 N at 2.00, 1 H at 2.53, 1 H at 2.57, 1 Ta at 2.57, 1 Ta at 2.80, 1 Ta at 2.81", "size_of_the_adatom's_moment_muB": 0.0}, "saddle of the easiest hop": {"nearest_neighbours_A": "1 H at 1.69, 1 N at 1.84, 1 N at 1.92, 1 N at 2.06, 1 Ta at 2.52", "size_of_the_adatom's_moment_muB": 0.48}}}, "clean_surface": {"work_function_eV": {"rev-vdW-DF2": 3.18, "r²SCAN+rVV10": 2.89, "RPBE": 2.87}, "top_layer's_d_band_centre_from_the_Fermi_level_eV": {"rev-vdW-DF2": {"Ta": 2.07}}, "largest_Hirshfeld_moment_of_an_atom_muB": {"rev-vdW-DF2": 0.0, "r²SCAN+rVV10": 0.32, "RPBE": 0.0}}, "free_atom": {"moment_muB": {"rev-vdW-DF2": 5.0, "r²SCAN+rVV10": 5.0, "RPBE": 5.0}}, "notes_on_the_results": {"doubts": ["The search in rev-vdW-DF2 and r²SCAN+rVV10 ended with a site or path that DFT hadn't converged and that might change a barrier.", "The search in r²SCAN+rVV10 stopped at its limit of paths or time, with rival routes untraced, so a barrier may be too high, and the direction that is called the easiest is only the easiest that was found.", "In r²SCAN+rVV10 the routes are those of an earlier round of the search. The last round's corrected potential lost one of them, or put its site or top at a point that DFT hadn't converged, within 0.1 eV.", "rev-vdW-DF2 converged on a lower minimum than the one given, which the search's last paths don't include, so it may have missed a lower site.", "r²SCAN+rVV10 converged on a lower saddle than the one given, which the search's last paths don't include, so it may have missed a lower route.", "r²SCAN+rVV10 converged on a lower minimum than the one given, which the search's last paths don't include, so it may have missed a lower site.", "The search met a structure in which the atom has gone beneath the surface, or displaced or reacted with its atoms, and which is 1.30 eV lower in rev-vdW-DF2 and 1.28 eV lower in r²SCAN+rVV10. So any barriers are those of a metastable adatom, and the barrier to that structure, which wasn't calculated, may be lower.", "In rev-vdW-DF2 and r²SCAN+rVV10 a path between sites that is lower than the hop leads down into a rearranged structure, on the corrected potential. It wasn't counted as a hop, so the atom may well sink or react before it hops, and no rates are given.", "At the lowest site one N–H bond has gone from 1.02 to 2.82 Å, with that H 1.73 Å from the adatom. So the adsorption energy includes a partial or whole reaction with the surface, and a hop may break and remake such bonds. Routes on which the atom carries that H away weren't counted, and may be far easier.", "For the clean slab, the program warned in r²SCAN+rVV10 that a lower magnetic order may exist.", "For the rearranged structure, the program warned in r²SCAN+rVV10 that it couldn't confirm the electronic state as the lowest.", "The clean slab is magnetic in r²SCAN+rVV10 (up to 0.32 μB on an atom), but not in rev-vdW-DF2 and RPBE. That magnetism may be an error of the functional, which its values then carry."]}, "run_times": ["r²SCAN+rVV10 relaxation of a clean slab (108 atoms): 7,607 s on 16 vCPUs (AMD EPYC).", "rev-vdW-DF2 relaxation of a clean slab, 2 runs (108 atoms): 105 to 492 s each on 16 vCPUs (AMD EPYC).", "search for sites and paths on the learned potential PET-MAD-S v1.6.0 (109 atoms): 931 s on 8 vCPUs (AMD EPYC).", "rev-vdW-DF2 single points that steer the search in the DFT code, 49 runs (109 atoms): 14 to 47 s each on one H100.", "search for sites and paths on the learned potential PET-OMat-S v1.0.0, corrected to the DFT points so far (109 atoms): 4,317 s on 8 vCPUs (AMD EPYC).", "search for sites and paths on the learned potential PET-OMat-S v1.0.0, corrected to the DFT points so far, 24 runs (109 atoms): 1,302 to 6,199 s each on 16 vCPUs (AMD EPYC, Intel Xeon).", "rev-vdW-DF2 points that settle a minimum, and its search for lower states, in the DFT code, 3 runs (109 atoms): 49 to 98 s each on one H100.", "rev-vdW-DF2 points that settle a saddle, and its search for lower states, in the DFT code, 23 runs (109 atoms): 46 to 149 s each on one H100.", "search for sites between the caps, on the learned potential PET-MAD-S v1.6.0 (109 atoms): 217 s on 16 vCPUs (AMD EPYC).", "search for sites between the caps, on the learned potential PET-OMat-S v1.0.0 (109 atoms): 74 s on 16 vCPUs (AMD EPYC).", "rev-vdW-DF2 single point of a clean slab, with the search for lower states, in the DFT code (108 atoms): 520 s on 16 vCPUs (AMD EPYC).", "rev-vdW-DF2 states of a free atom in the DFT code (1 atoms): 25 s on 8 vCPUs (AMD EPYC).", "r²SCAN+rVV10 single point of a clean slab, with the search for lower states, in the DFT code (108 atoms): 3,255 s on 16 vCPUs (AMD EPYC).", "r²SCAN+rVV10 states of a free atom in the DFT code (1 atoms): 32 s on 8 vCPUs (AMD EPYC).", "r²SCAN+rVV10 points that settle a minimum, and its search for lower states, in the DFT code, 4 runs (109 atoms): 168 to 237 s each on one H100.", "r²SCAN+rVV10 points that settle a saddle, and its search for lower states, in the DFT code, 38 runs (109 atoms): 67 to 663 s each on one H100.", "r²SCAN+rVV10 single points that steer the search in the DFT code, 63 runs (109 atoms): 27 to 116 s each on one H100.", "RPBE relaxation of a clean slab, 2 runs (108 atoms): 105 to 1,161 s each on 16 vCPUs (AMD EPYC).", "RPBE single point of a clean slab, with the search for lower states, in the DFT code (108 atoms): 1,010 s on 16 vCPUs (AMD EPYC).", "RPBE states of a free atom in the DFT code (1 atoms): 13 s on 8 vCPUs (AMD EPYC).", "RPBE points that settle a minimum, and its search for lower states, in the DFT code (109 atoms): 69 s on one H100.", "RPBE points that settle a saddle, and its search for lower states, in the DFT code, 4 runs (109 atoms): 62 to 101 s each on one H100."]}